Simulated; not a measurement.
{"formula": "Sc2Ni6Al", "space_group": "P-3m1", "property": "Bader charges", "method": {"name": "r²SCAN, with Bader's analysis of the density", "program": "our DFT code", "known_error": "In our tests on over 100 crystals, our DFT code's and VASP's mean charges of an element differed by 0.01 e in the median, and by about 0.3 e at most, in perchlorates, where our DFT code's match a calculation with all the electrons."}, "notes": ["A Bader charge is not an oxidation state: in a salt it's usually smaller, and in an alloy it also counts how the atoms share the space.", "Our own script averages the atoms' charges, and gives any maximum of the density on a bond between two like atoms of a non-metal or metalloid to those atoms.", "Electrons between the atoms, as in an electride, count as an atom's unless the density has a maximum there."], "values": {"mean_charges_e": {"Sc": 1.6, "Ni": -0.82, "Al": 1.7}, "mean_basin_volumes_Å3": {"Sc": 10.5, "Ni": 15.2, "Al": 6.8}}, "structure": {"cell": {"a": 5.038, "c": 5.397}, "sites": [["Sc", "2d", "1/3", "2/3", 0.162], ["Ni", "6i", 0.1751, 0.8249, 0.6715], ["Al", "1a", 0, 0, 0]], "relaxed_in": "r²SCAN", "starting_structure": "a calculated one from the Alexandria database"}, "ground_state": {"method": "r²SCAN", "program": "our DFT code", "energy_above_hull_meV_per_atom": 81, "magnetic_order": "none"}, "run_times": {"this_property": ["Our DFT code, r²SCAN single point with Bader charges (9 atoms, 900 k-points): 49 s on 4 vCPUs (Intel Xeon)."]}}